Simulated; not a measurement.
{"formula": "TiNbMoRh", "space_group": "P4mm", "property": "relaxed structure and formation energy", "method": {"name": "r²SCAN", "program": "dft", "known_error": "On alloys and other crystals with few anions or none in our tests, it missed measured formation enthalpies by 0.05 eV per atom and volumes by 1.5% on average. Its competing phases and elements may have used any of our builds. Put on one zero, their energies agreed within 0.13 meV per atom in nine of ten, but about one magnetic run in fifty ended in another state."}, "notes": ["A learned potential took the relaxation's first steps, and DFT finished it. No distortion of lower symmetry was looked for, except any that an order of spins or orbitals brings, so the crystal may be unstable against one.", "The hull is built from a list of measured and predicted phases of these elements, in the same method. Most of those were relaxed by a learned potential and then loosely by DFT, which in a few left the potential's cell as it was.", "In our tests the cohesive energies of 22 transition metals missed by 0.4 eV per atom on average, and a compound carries its elements' errors in proportion.", "The states at the Fermi level are averaged over about 0.1 eV.", "The formation energy is relative to ω-Ti (lower in r²SCAN than its usual form), bcc Nb, bcc Mo and fcc Rh.", "Our list of phases has no other structure of this formula, so none was compared."], "structure": {"cell": {"a": 3.17, "c": 6.278}, "sites": [["Ti", "1a", 0, 0, 0], ["Nb", "1a", 0, 0, 0.4891], ["Mo", "1b", 0.5, 0.5, 0.2445], ["Rh", "1b", 0.5, 0.5, 0.7515]], "relaxed_in": "r²SCAN", "before_relaxation": {"source": "a calculated one from the Alexandria database", "space_group": "P4mm", "cell": {"a": 3.189, "c": 6.306}, "sites": [["Ti", "1a", 0, 0, 0], ["Nb", "1a", 0, 0, 0.4886], ["Mo", "1b", 0.5, 0.5, 0.2436], ["Rh", "1b", 0.5, 0.5, 0.7531]]}}, "values": {"formation_energy_eV_per_atom": -0.43, "energy_above_hull_meV_per_atom": 53, "cohesive_energy_eV_per_atom": 5.98, "band_gap_eV": 0.0, "states_at_fermi_level_per_eV_per_atom": 0.39, "unenhanced_sommerfeld_coefficient_mJ_per_K2_per_mol_of_atoms": 0.92, "density_g_per_cm3": 8.94, "volume_Å3_per_atom": 15.77, "magnetic_order": "none", "dimensions_of_bonding": 3, "is_polar": true, "nearest_neighbours_Å": {"Nb–Mo": 2.72, "Ti–Mo": 2.72, "Ti–Rh": 2.73}, "neighbours": {"Ti": "4 Mo at 2.72 Å, 4 Rh at 2.73 Å, 2 Nb at 3.07 and 3.21 Å and 4 Ti at 3.17 Å", "Nb": "4 Mo at 2.72 Å, 4 Rh at 2.78 Å, 2 Ti at 3.07 and 3.21 Å and 4 Nb at 3.17 Å", "Mo": "4 Ti at 2.72 Å, 4 Nb at 2.72 Å, 2 Rh at 3.10 and 3.18 Å and 4 Mo at 3.17 Å", "Rh": "4 Ti at 2.73 Å, 4 Nb at 2.78 Å, 2 Mo at 3.10 and 3.18 Å and 4 Rh at 3.17 Å"}, "lowest_mixture_of_other_formulas": [{"formula": "Nb6Mo5Rh", "space_group": "Immm", "share_of_atoms": 0.474, "formation_energy_eV_per_atom": -0.202, "structure_is_from": "Alexandria"}, {"formula": "Ti4MoRh3", "space_group": "I4/mmm", "share_of_atoms": 0.421, "formation_energy_eV_per_atom": -0.732, "structure_is_by_analogy": true}, {"formula": "Ti9Rh11", "space_group": "I4/m", "share_of_atoms": 0.088, "formation_energy_eV_per_atom": -0.842, "structure_is_from": "our own calculations"}, {"formula": "Nb3Rh", "space_group": "Pm-3n", "share_of_atoms": 0.018, "formation_energy_eV_per_atom": -0.315, "structure_is_from": "the Materials Project"}], "energy_above_that_mixture_meV_per_atom": 53}, "notes_on_the_results": {"notes": ["No lower state came from starting with parallel or opposed spins."]}, "run_times": {"relaxation_and_ground_state": ["The learned potential PET-MAD, first guess at the structure, which DFT may not use (4 atoms): 12 s on 4 vCPUs (AMD EPYC).", "r²SCAN single point, 10 runs: from 6 s (4 atoms, 486 k-points, light settings) to 18 s (8 atoms, 256 k-points, spin-polarised, light settings) on 4 vCPUs (AMD EPYC), summing to 1.8 min.", "r²SCAN relaxation (4 atoms, 576 k-points, 5 steps): 11 s on 4 vCPUs (AMD EPYC).", "r²SCAN relaxation (4 atoms, 3,388 k-points, 6 steps): 14 s on 16 vCPUs (AMD EPYC).", "r²SCAN single point with band energies (4 atoms, 648 k-points, bands at 306 k-points): 14 s on 4 vCPUs (AMD EPYC).", "Together these used 13 vCPU-minutes."]}}